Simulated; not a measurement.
{"formula": "Zr3Ni2AuAl3", "space_group": "P-62m", "property": "Bader charges", "method": {"name": "r²SCAN, with Bader's analysis of the density", "program": "our DFT code", "known_error": "In our tests on over 100 crystals, our DFT code's and VASP's mean charges of an element differed by 0.01 e in the median, and by about 0.3 e at most, in perchlorates, where our DFT code's match a calculation with all the electrons."}, "notes": ["A Bader charge is not an oxidation state: in a salt it's usually smaller, and in an alloy it also counts how the atoms share the space.", "Our own script averages the atoms' charges, and gives any maximum of the density on a bond between two like atoms of a non-metal or metalloid to those atoms.", "Electrons between the atoms, as in an electride, count as an atom's unless the density has a maximum there.", "The values leave out spin–orbit coupling."], "values": {"mean_charges_e": {"Zr": 1.5, "Ni": -2.35, "Au": -3.3, "Al": 1.16}, "mean_basin_volumes_Å3": {"Zr": 14.8, "Ni": 22.7, "Au": 31.0, "Al": 10.2}}, "structure": {"cell": {"a": 6.659, "c": 3.94}, "sites": [["Zr", "3f", 0.4265, 0, 0], ["Ni", "2d", "1/3", "2/3", 0.5], ["Au", "1a", 0, 0, 0], ["Al", "3g", 0.7414, 0, 0.5]], "relaxed_in": "r²SCAN", "starting_structure": "a calculated one from the Open Quantum Materials Database"}, "ground_state": {"method": "r²SCAN", "program": "our DFT code", "energy_above_hull_meV_per_atom": 61, "magnetic_order": "none"}, "run_times": {"this_property": ["Our DFT code, r²SCAN single point with Bader charges (9 atoms, 832 k-points): 34 s on 4 vCPUs (AMD EPYC)."]}}